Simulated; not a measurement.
{"property": "capture of carriers at a defect's level", "host": "diamond", "formula": "C", "space_group": "Fd-3m", "defect": "Al on a site of C next to an interstitial C", "symbol": "Al_C–C_i", "level": "(-1/-2)", "series": ["Capture at the levels of Al_C–C_i in diamond", "Capture at the (-1/-2) level of Al_C in diamond, alone and with a neighbouring defect", "Capture at the (-1/-2) level of C_i in diamond, alone and with a neighbouring defect"], "method": "Every value is calculated by DFT, and not measured, in our plane-wave PAW DFT code. Each is under its method's name: the screened hybrid HSE06; DD-r²SCAN, which is r²SCAN with a share of 1/ε∞ = 0.173 of unscreened exact exchange; the middle-range hybrid HISS; or plain r²SCAN, whose gap is too narrow. The cell has 216 sites, on r²SCAN's lattice, with a shifted 2×2×2 k-mesh and smooth cutoffs centred on 390 eV (HSE06, DD-r²SCAN, HISS and r²SCAN). Each charge's start came from a search of many sites, shapes and spins in r²SCAN and HSE06, on an earlier build. HSE06 relaxed those starts. To find two states that a downhill path joins, one charge's structure is then given the other charge and relaxed. Each method relaxed both states at those spins, and followed each along the line through the minima, with closed shells kept unpolarised. Lower electronic states were searched for at both minima's structures, and not at the other points. The points take a looser SCF tolerance than the default, which moved a test's energy by under 0.2 meV. Where the carrier leaves its orbital on the defect, the difference of the two curves is extended as a straight line. Levels have Kumagai and Oba's correction (Phys. Rev. B 89, 195205), and count from that method's own band edges. Cross-sections follow Alkauskas, Yan and Van de Walle (Phys. Rev. B 90, 075202), on each method's anharmonic curves. All take HSE06's electron–phonon coupling with the bands within 26 meV of the edge, uncorrected for the cell's charge, and a point charge's Sommerfeld factor at HSE06's harmonic mean mass. That analysis is by our own code. There is no spin–orbit coupling, dispersion term, vibrational entropy or narrowing of the gap by vibrations.", "lab_check": {"result": "This kind missed most of the marks that were set before it was compared with measurements. Only its levels passed. The figures are HSE06's, mostly for Si, Ge and GaN, and no gate oxide or silicon nitride was checked.", "levels": "Passed in HSE06 and DD-r²SCAN, and missed in the other two. 55 of 57 were found, and missed by 0.13 eV on average (10% of the gap), and by up to 0.67. DD-r²SCAN's missed by 0.13, HISS's by 0.18 and r²SCAN's by 0.28. Differences within a host missed by 0.14 eV, which is 90% of their mean size, though those over 0.2 eV had the right sign in 93% of pairs. The only three in oxides (Ga₂O₃ and ZnO) were all about 0.4 eV too shallow (34 to 71% of their depth). HSE06's gaps of GaN and AlN are 8% too narrow, and the other hybrids' 5 to 16% too wide. Oxides' gaps may be further off.", "relaxation_energies": "Missed. 20 were too large by 0.17 eV on average (53% of the measured mean), as an offset and not a factor, and the other hybrids' were larger still. In GaN about 0.07 eV of that comes from how the measured ones are defined. Changes within a host were good to 28%, and those over 0.1 eV had the right sign in 96% of pairs. Ten phonon energies were 37% too low, largely as they leave out the ions beyond the cell.", "light": "Missed. All 16 energies were too low, by 0.45 eV on average (17%; DD-r²SCAN's missed by 12% and HISS's by 11%) and by up to 1.3 in ZnO, though changes over 0.2 eV within a host all had the right sign. Ten widths in GaN were within 11% on average, but their order was unreliable.", "cross_sections": "Missed badly. 30 of 44 got a value. The 16 that release under three times their relaxation energy were off by a median factor of 10, and by up to 10⁵. The other 14 were off by a median factor of about 6,000, and by up to 10¹⁰ or more, nearly all too low, as were all 7 at attractive centres.", "barriers": "Missed. The cross-sections' own had a value for only 11, which missed by 0.02 eV on average, or as much as their size. Of the 16 classical barriers on the curves, 8 were under 0.1 eV, and the rest were 0.12 to 2.3 eV. So a high barrier or a small cross-section here doesn't show that the real capture is slow."}, "known_error": "A random sample, of 69 levels of 25 defects, was repeated in HSE06 in a cell about twice as large, at one k-point. In gaps over 2 eV the levels moved by 0.3% of the gap on average, the relaxation energies by 1.5% of their mean and the barriers by 5% of theirs. In narrower gaps those were 1.3%, 7% and 27%, the last mostly in a few cases. Cross-sections typically moved under twofold, but at worst by over 10⁵ (in Ge). By the later, fuller set of those repeats, about one in nine distances between the minima, and one in seven Huang–Rhys factors, moved by 10% or more. Searching 26 crossings in all coordinates changed their barriers by about 20% of their mean, and lowered 5 by over 0.1 eV. In a small cell, VASP's HSE06 repeated 172 sums of the two relaxation energies to 0.3% of their mean in the wider gaps, and to 0.5% in the narrower. In one more it ended in another electronic state, and was 55% higher. A barrier that rests on an extended curve is rough. Searching 61 defects again, with three times the random moves, found a lower state at 7 of their 183 stable charges (4%).", "definitions": "Q is the mass-weighted distance along the straight line from the higher charge's minimum (x = 0) to the lower's (x = 1). A charge's relaxation energy is its energy at the other's structure above its own minimum. Its phonon energy is from the cell's curvature along Q about that minimum, and its Huang–Rhys factor counts the phonons in its relaxation. A barrier on the curves is the least classical energy at which the two states meet, with the carrier at its band's edge. Tunnelling or a crossing off the line can make a real activation energy far lower, and a repulsive centre's field adds to it. Marcus's is (released − λ)²/4λ, for the mean relaxation energy λ, where the two are within twofold. A capture is inverted if it releases more than the final charge's relaxation energy. Light's energies are vertical ones, between the level and that band's edge. They're given where they lie in the gap and both charges keep the carrier on the defect, and don't show that it glows. A width is at half height, for a Gaussian. It takes one vibration along the line for all those in the cell, and so is narrower than they would give wherever soft and stiff ones both take part. A cross-section is for direct capture by many phonons alone, into one final structure, and is the coefficient over √(3kT/m), with the density-of-states mass. It leaves out capture through excited or hydrogen-like states, other vibrations, Auger capture and light, so a real one can be far larger. The carrier is taken to be in its band, though many oxides trap holes by themselves. A host's atom between the sites, with an empty site beside it, has sometimes just swung aside by about 1 Å, with its bonds whole. A small v is a vacancy.", "notes_with_values_in_HSE06_unless_they_name_another_method": ["Some of these results are doubtful; see the notes after them."], "band_gap_eV": {"HSE06": 5.29, "DD-r²SCAN": 5.59, "HISS": 6.02, "r²SCAN": 4.36}, "level_above_valence_band_eV": {"HSE06": 3.98, "DD-r²SCAN": 4.18, "HISS": 4.45, "r²SCAN": 3.49}, "distance_between_the_minima_u½Å": {"HSE06": 1.03, "DD-r²SCAN": 1.1, "HISS": 1.14, "r²SCAN": 1.04}, "longest_move_of_an_atom_Å": {"HSE06": 0.14, "DD-r²SCAN": 0.16, "HISS": 0.16, "r²SCAN": 0.14}, "states": [{"charge": -1, "net_spin_μB": 0, "structure_in_HSE06": "One Al lies on a 4-fold site of C, with 5 C at 1.79 to 2.28 Å. One C lies 0.69 Å from a 4-fold site of C, with 3 C at 1.31 to 1.39 Å. Those two atoms are 2.59 Å apart. Of the host's other atoms, these have drawn apart: C–C from 1.54 to 2.34 Å and C–C from 1.54 to 2.11 Å.", "relaxation_energy_eV": {"HSE06": 0.45, "DD-r²SCAN": 0.51, "HISS": 0.56, "r²SCAN": 0.43}, "phonon_energy_meV": {"HSE06": 58, "DD-r²SCAN": 57, "HISS": 57, "r²SCAN": 57}, "Huang_Rhys_factor": {"HSE06": 7.7, "DD-r²SCAN": 8.9, "HISS": 9.8, "r²SCAN": 7.6}}, {"charge": -2, "net_spin_μB": 1, "structure_in_HSE06": "One Al lies on a 4-fold site of C, with 5 C at 1.80 to 2.03 Å. One C lies 0.68 Å from a 4-fold site of C, with 3 C at 1.32 to 1.40 Å. Those two atoms are 2.40 Å apart. Of the host's other atoms, these have drawn apart: C–C from 1.54 to 2.38 Å and C–C from 1.54 to 2.17 Å.", "relaxation_energy_eV": {"HSE06": 0.49, "DD-r²SCAN": 0.53, "HISS": 0.57, "r²SCAN": 0.47}, "phonon_energy_meV": {"HSE06": 69, "DD-r²SCAN": 70, "HISS": 70, "r²SCAN": 68}, "Huang_Rhys_factor": {"HSE06": 7.0, "DD-r²SCAN": 7.7, "HISS": 8.1, "r²SCAN": 6.9}}], "electron_capture": {"reaction": "Al_C–C_i(-1) + e⁻ → Al_C–C_i(-2)", "centre": "repulsive", "energy_released_eV": {"HSE06": 1.31, "DD-r²SCAN": 1.41, "HISS": 1.57, "r²SCAN": 0.87}, "Marcus's_barrier_eV": {"HSE06": 0.38, "DD-r²SCAN": 0.37, "HISS": 0.44, "r²SCAN": 0.1}, "emitted_light_eV": {"HSE06": 0.83, "DD-r²SCAN": 0.87, "HISS": 1.0, "r²SCAN": 0.4}, "its_width_at_0_K_eV": {"HSE06": 0.38, "DD-r²SCAN": 0.38, "HISS": 0.39}, "absorbed_light_that_frees_the_carrier_eV": {"HSE06": 1.76, "DD-r²SCAN": 1.92, "HISS": 2.13, "r²SCAN": 1.3}, "direct_multiphonon_cross_section_at_300_K_cm²": {"HSE06": 6.5e-22, "DD-r²SCAN": 1.1e-22, "HISS": 6e-24, "r²SCAN": 3.8e-19}, "its_range_among_the_hybrids_in_decades": 2.0, "in_HSE06": {"coupling_eV_per_u½Å": 0.048, "coupling_taken_at": "Al_C–C_i(-2)", "Sommerfeld_factor_at_300_K": 0.00065, "coefficient_at_300_K_cm³_per_s": 1.1e-14, "cross_section_cm²": {"150 K": 3e-23, "450 K": 5.4e-21}, "its_activation_energy_near_300_K_eV": 0.13}}, "hole_capture": {"reaction": "Al_C–C_i(-2) + h⁺ → Al_C–C_i(-1)", "centre": "attractive", "energy_released_eV": {"HSE06": 3.98, "DD-r²SCAN": 4.18, "HISS": 4.45, "r²SCAN": 3.49}, "barrier_rests_on_an_extended_curve_in": "HSE06, DD-r²SCAN, HISS and r²SCAN", "barrier_on_the_curves_eV": {"HSE06": "over 2.5", "DD-r²SCAN": "over 2.5", "HISS": "over 2.5", "r²SCAN": "over 2.5"}, "Marcus's_barrier_eV": {"HSE06": "over 2.5", "DD-r²SCAN": "over 2.5", "HISS": "over 2.5", "r²SCAN": "over 2.5"}, "emitted_light_eV": {"HSE06": 3.53, "DD-r²SCAN": 3.67, "HISS": 3.89, "r²SCAN": 3.05}, "its_width_at_0_K_eV": {"HSE06": 0.36, "DD-r²SCAN": 0.39, "HISS": 0.42, "r²SCAN": 0.35}, "absorbed_light_that_frees_the_carrier_eV": {"HSE06": 4.47, "DD-r²SCAN": 4.71, "HISS": 5.02, "r²SCAN": 3.96}, "doubts_on_the_cross_section": "In HSE06 the capture releases over three times its relaxation energy, where one vibration gives far too little, and other routes usually take over. An attractive centre often captures much faster through its hydrogen-like states.", "direct_multiphonon_cross_section_at_300_K_cm²": {"HSE06": "under 1e-24", "DD-r²SCAN": "under 1e-24", "HISS": "under 1e-24", "r²SCAN": "under 1e-24"}, "in_HSE06": {"coupling_eV_per_u½Å": 0.03, "coupling_taken_at": "Al_C–C_i(-1)", "Sommerfeld_factor_at_300_K": 32.0}}, "agreement_between_methods": {"the_level_lies": {"in the gap's upper half": "HSE06, DD-r²SCAN, HISS and r²SCAN"}, "the_lower_barrier_on_the_curves_is": {"the electron's": "HSE06, DD-r²SCAN, HISS and r²SCAN"}, "the_electron's_capture_is": {"inverted": "HSE06, DD-r²SCAN, HISS and r²SCAN"}, "the_hole's_capture_is": {"inverted": "HSE06, DD-r²SCAN, HISS and r²SCAN"}, "range_of_λ_among_the_hybrids_as_percent_of_its_mean": 19}, "atoms_in_HSE06": {"orbital_that_takes_the_carrier": "By Löwdin's projections at x = 0.5 and one k-point, which can make like atoms differ, it has 50% on C2 (mostly p) and 15% on C4 (mostly p), and 3% on the half of the atoms that is furthest from the defect.", "bonds_and_near_distances_that_change_most_Å_from_-1_to_-2": ["Al1–C2 2.277 → 2.030", "C7–Al1 1.826 → 1.906", "C8–C4 1.457 → 1.428", "C9–C4 1.457 → 1.428", "C9–C10 1.579 → 1.599", "C11–C8 1.579 → 1.599"], "columns": "atom | place at x = 0, in Å from the defect's middle | move to x = 1, in Å | moments at x = 0 and 1, in μB", "nearest_atoms": ["C1 | 0.89 0.34 0.89 | -0.05 0.00 -0.05 | 0.42 0.47", "Al1 | -0.89 -0.34 -0.89 | 0.10 -0.02 0.10 | -0.05 0.01", "C2 | 0.67 -0.93 0.67 | -0.08 0.00 -0.08 | -0.35 0.05", "C3 | 1.80 0.78 1.80 | -0.03 -0.01 -0.03 | 0.04 0.05", "C4 | 0.01 0.96 0.01 | -0.02 0.10 -0.01 | -0.08 0.04", "C5 | 0.05 -1.38 -2.00 | 0.00 0.00 -0.01 | -0.01 0.00", "C6 | -2.00 -1.38 0.05 | -0.01 0.00 0.00 | -0.01 0.00", "C7 | -1.96 0.66 -1.96 | 0.03 -0.03 0.03 | -0.01 0.00", "C8 | -1.01 1.59 0.83 | 0.00 0.04 0.00 | 0.01 0.03", "C9 | 0.83 1.59 -1.01 | 0.00 0.04 0.00 | 0.01 0.03", "C10 | 1.68 0.56 -1.86 | -0.01 0.00 0.00 | 0.00 0.01", "C11 | -1.86 0.56 1.68 | 0.00 0.00 -0.01 | 0.00 0.01"]}, "curves_in_HSE06": {"columns": "x | Q in u½Å | the cell's energy in eV above its own minimum, of Al_C–C_i(-1) | of Al_C–C_i(-2). Brackets mark a point that the curve leaves out, as one charge's electrons are changing their state there or before it, and a dash one that wasn't obtained.", "points": ["-2.47 | -2.54 | 2.613 | (3.740)", "-1.83 | -1.88 | 1.407 | (2.513)", "-1.19 | -1.23 | 0.598 | 1.917", "-0.56 | -0.58 | 0.135 | 1.073", "0.00 | 0.00 | 0.000 | 0.486", "0.25 | 0.26 | 0.027 | 0.288", "0.50 | 0.51 | 0.110 | 0.135", "0.75 | 0.77 | 0.251 | 0.036", "1.00 | 1.03 | 0.450 | 0.000", "1.50 | 1.54 | (1.026) | 0.172", "1.92 | 1.97 | (1.685) | 0.639", "2.31 | 2.37 | (2.531) | 1.442", "2.68 | 2.76 | – | 2.649"]}, "host_crystal": {"primitive_cell_Å": ["0.0000 1.7799 -1.7799", "-1.7799 -1.7799 0.0000", "0.0000 1.7799 1.7799"], "supercell_matrix": [[-3, 0, 3], [-3, 0, -3], [-3, -6, -3]], "nearest_image_Å": 10.7, "means_over_directions_in_r²SCAN": {"optical_permittivity": 5.78, "static_permittivity": 5.78}, "masses_of_one_band_and_valley_in_HSE06": {"electron": {"density_of_states": 0.48, "harmonic_mean": 0.37}, "hole": {"density_of_states": 0.61, "harmonic_mean": 0.33}}}, "notes_on_the_results": {"notes_with_values_in_HSE06_unless_they_name_another_method": ["In the search for starts Al_C–C_i(-1) had another spin within 0.1 eV, so its spin is undecided.", "In r²SCAN the search's lowest Al_C–C_i(-1) had a net spin of 2 μB, but that method's values here are at HSE06's spin.", "Al_C–C_i(-1) has opposed moments, and may be a broken-symmetry stand-in for its true spin state."]}, "run_times": ["HSE06 relaxation and search for lower electronic states in our DFT code, 3 runs (217 atoms): 23 to 51 s each on one H100.", "HSE06 in our DFT code: both charges' relaxations, the points of both curves, and the searches for lower electronic states (217 atoms): 218 s on one H100.", "HSE06 relaxation of the perfect supercell, and band edges in the primitive cell, in our DFT code (216 atoms): 9 s on one H200.", "HSE06 electron–phonon couplings with the band edges in our DFT code (217 atoms): 136 s on one H100.", "DD-r²SCAN in our DFT code: both charges' relaxations, the points of both curves, and the searches for lower electronic states (217 atoms): 239 s on one H100.", "DD-r²SCAN relaxation of the perfect supercell, and band edges in the primitive cell, in our DFT code (216 atoms): 15 s on one H200.", "HISS in our DFT code: both charges' relaxations, the points of both curves, and the searches for lower electronic states (217 atoms): 285 s on one H100.", "HISS relaxation of the perfect supercell, and band edges in the primitive cell, in our DFT code (216 atoms): 27 s on one H200.", "r²SCAN in our DFT code: both charges' relaxations, the points of both curves, and the searches for lower electronic states (217 atoms): 1,210 s on 32 vCPUs (AMD EPYC 9755).", "r²SCAN relaxation of the perfect supercell, and band edges in the primitive cell, in our DFT code (216 atoms): 27 s on 32 vCPUs (Intel Xeon)."]}